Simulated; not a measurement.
{"formula": "SrRh2Si2", "space_group": "I4/mmm", "property": "optical response and colour of a metal", "method": {"name": "r²SCAN", "program": "dft", "known_error": "In our tests on 21 metals, its reflectance near 633 nm missed the measured one by 4 percentage points in the median, but by 19 to 28 in copper, TiN and AuAl₂, and in an earlier test by 38 in VN."}, "notes": ["The spectrum is that of independent particles, without local fields or spin–orbit coupling. The free electrons' damping isn't calculated, but taken as 0.1 eV. The transitions between bands are smeared by 0.1 eV, and their lifetimes, which would smooth peaks and dips, are left out.", "A reflectance is a flat surface's at normal incidence, and the colour is that of its mirror reflection in daylight. They and ε are means over polarisations. The film is free-standing and has that mean ε, and the sunlight is AM1.5G. The sphere is far smaller than the wavelength, and a value for a range is a mean over photon energy. The dip is the lowest clear local minimum from 390 to 750 nm, and its place is only rough.", "The lowest plasmon is taken as the first energy at which ε₁ rises through zero with an ε₂ under 2, or under 5 if that zero is sharp. The strongest peak of energy loss can lie far higher. Over 8 eV ε₁ often grazes zero, so the plasmon can be many eV wide, and another zero could have counted. Its energy hasn't been tested against measurement."], "caution": "The crystal's structure or ground state is in some doubt; see the notes after the results.", "values": {"unscreened_plasma_energy_of_free_electrons_eV": 4.26, "least_unscreened_plasma_energy_over_polarisations_eV": 3.79, "polarisation_of_plasmon_and_onset": "along c", "lowest_plasmon_eV": 14.9, "interband_onset_eV": null, "reflectance_percent": {"450 nm": 40, "550 nm": 43, "633 nm": 46, "650 nm": 48}, "permittivity_at_633_nm": {"ε1": 0.57, "ε2": 13}, "dip_in_reflectance": {"wavelength_nm": 480, "reflectance_percent": 38}, "interband_ε2": {"0.5 eV": 20, "0.75 eV": 24, "1 eV": 21, "1.25 eV": 19, "1.5 eV": 19, "2 eV": 13, "3 eV": 13, "5 eV": 5.7}, "colour_CIELAB": {"L*": 71, "a*": 2, "b*": 3, "C*": 4}, "sunlight_absorbed_by_an_opaque_piece_percent": 48, "daylight_through_a_10_nm_film_percent": 35, "width_of_hyperbolic_range_eV": 0.0, "absorption_of_a_small_sphere_in_water_um2_per_um3": {"400 to 700 nm": 18, "700 to 1350 nm": 7.0}, "mean_interband_ε2_from_800_to_2500_nm": 21}, "structure": {"cell": {"a": 4.117, "c": 10.608}, "sites": [["Sr", "2a", 0, 0, 0], ["Rh", "4d", 0, 0.5, 0.25], ["Si", "4e", 0, 0, 0.3632]], "relaxed_in": "r²SCAN", "starting_structure": "a calculated one, made by putting other elements into a structure from the Materials Project or the Crystallography Open Database and relaxing it with the learned potential PET-OMat"}, "ground_state": {"method": "r²SCAN", "program": "dft", "energy_above_hull_meV_per_atom": 0, "magnetic_order": "none"}, "notes_on_the_results": {"notes": ["The free electrons' plasma energy is 4.26 eV (3.8 across c and 5.1 along c). The plasmon is given for light polarised along c, where the crystal conducts best. That polarisation's ε₁ first rises through zero at 2.07 eV, but with an ε₂ of 6.2 that is too damped to count as a plasmon. The lowest zero that is sharp, or has little loss, is the plasmon at 14.90 eV.", "Up to 8 eV, the mean ε₂ of the transitions between bands has local peaks of 25 at 0.7 eV and 15 at 3.1 eV. For light polarised along c, the ε₂ of the transitions between bands is already over 1 at 0.3 eV, the lowest energy that is looked at, so no onset is given. A clear window, in which it stays under 1 just above the plasmon, is looked for only where the plasmon lies under 5 eV.", "At 633 nm, by axis, ε is 1.7 + 16i across c and −1.7 + 6.3i along c. Depending on the polarisation, it reflects 48% across c and 42% along c, a contrast of 7 points by the unrounded values.", "The absorption of a small sphere of it in water has no strong, clear peak between 0.5 and 5 eV, but rises to 63 μm² per μm³ by 5 eV. The sphere's plasmon needs ε₁ near −3.5 and a small ε₂.", "From 3.52 eV to 5.10 eV, ε₁ is negative for one polarisation and positive for another, and that is the widest of several such stretches. But to count as hyperbolic it has to be larger in size than ε₂ in both, and no such range is 0.05 eV wide. Within that stretch it comes nearest at 4.16 eV, where ε is −2.9 + 6.2i across c and 3.6 + 5.5i along c.", "The remaining notes are on the crystal's structure and ground state.", "Learned potentials relaxed some other structures of this formula and put them higher, and DFT didn't calculate them, so one may still be lower."]}, "run_times": {"this_property": ["r²SCAN single point with independent-particle optics (5 atoms, 800 k-points, 42 empty bands, k·p interpolation between the k-points): 5.4 min on 4 vCPUs (AMD EPYC)."]}}